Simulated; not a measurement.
{"material": "amorphous SiO₂/largely crystalline HfO₂ with an oxide layer of C, at 10.9×10¹⁴ cations/cm²", "family": "thinner and thicker dipole layers between amorphous silica and largely crystalline hafnia", "design": {"dopant": "C", "codopant": null, "share": 50, "cations": 12}, "added_cations_1e14_per_cm2": {"C": 10.88}, "method": "Learned potentials made this structure. NEP89 quenched the two films, and PET-MAD relaxed them, and then, with every mass set to 25 u, melted the middle of the stack at 5000 K, held it at 3200 K for 4.5 ps, cooled it to 1400 K in 9 ps and then to 100 K, and relaxed it. r²SCAN at 500 eV (PAW, Γ point, dipole correction) then relaxed it for up to 12 steps, towards 0.12 eV/Å. Atoms tagged 0 stayed where the potentials put them, and those tagged 2 moved as one body. The undoped stacks' and crystalline oxides' values were calculated beforehand in the DFT code, with the same PAW files. A threshold shift is the vacuum step of a blank, which is the same stack with a layer of HfO₂, less this stack's. In trials with C alone, at eight cations a cell, no chain of bonds joined the silica to the hafnia in 12 of 16 cells. The shift of such a cell is that of two separate faces with the oxide between them, and not of a bonded gate stack. About half of the carbon was free CO₂. The blank's layer has as many cations as this one. What HSE06 adds to the blank is taken from a blank with eight. No cell was tested for whether bonds still join the silica to the hafnia.", "check_against_measurements": "At this dose the method failed its check. With La, Al and Y, mean shifts from the blank were 0.37 V off, where predicting no shift gives 0.29, though the three came out in the measured order. From the stack with no layer, which wasn't the check's zero, they were 0.20 V off. The measured values were interpolated or scaled from other doses, and the other elements and quantities are unchecked at this one. No measured shift was compared for C.", "limits": "There is no silicon channel, gate metal or fixed charge, and the layer was put at the interface by hand. The potentials have no explicit long-range electrostatics. PET-MAD's energies favour large dipoles more than r²SCAN's do, so it probably exaggerates differences between layers. The slab's free faces can set its gap. The melt's height is fixed by an assumed volume for each oxide, which the added thickness mostly repeats.", "note": "This is one small glass. Its step scatters from glass to glass by 0.6 to 1.2 V, depending on the layer, so only the mean of many is a prediction. A state's shares are as the DFT code divides it among the atoms, and another division would give other shares.", "zero_of_the_shifts": "The blank only adds HfO₂ to HfO₂, which should shift nothing, yet its vacuum step lies 0.41 ± 0.05 V from that of the stack with no layer, for an unknown cause. So the zero of these shifts is unsure by about that much, and those from the blank were mostly more negative than the measured ones.", "r2SCAN": {"vacuum_step_hafnia_less_silica_eV": -0.99, "slab_gap_eV": 4.188, "highest_filled_state_shares": {"O": 0.95, "Si": 0.0, "Hf": 0.02, "C": 0.03}, "lowest_empty_state_shares": {"O": 0.4, "Si": 0.0, "Hf": 0.59, "C": 0.0}, "threshold_shift_V": -0.737, "largest_force_left_eV_per_angstrom": 0.117, "dopants": {"C": {"effective_coordination_number": 2.11, "oxygen_bond_angstrom": 1.179, "share_of_its_oxygens_on_Si": 0.0, "share_of_its_oxygens_on_Hf": 0.27}}, "Si_O_Si_bridges": 48, "oxygens_on_one_Si": 0, "O_O_bonds": 0}, "structure_from_the_learned_potentials": {"cell_angstrom": [10.5, 10.5, 32.0], "elements": "O O O Si O Si Si Si Si O O O Si O O Si O O Si O Si O O Si O Si O Si O Si O O O O O Si O O Si O Si O O O O O O Si O O O O O O O Si O Si Si Si Si O Si O O O O O Si O O O O Hf O Hf Hf O O O O O O O O O Hf Hf O O O Hf O Hf O O O O Hf O Hf O O O Hf O Hf Hf O O O O Hf Hf Hf O Hf Hf O Hf O O O Hf Hf Hf O O O Hf O Hf O O O O O O O O Hf O O O O C C O C O O O C O O O O C O C O O O C O C C O C O O O C O C O O O O O", "tags": "101001111001011111000011000010001111110101010010000100011110101101010100221221221222211121211122222122112111212212211112111122121221112121111222111111111111111111111111111111111111", "positions_angstrom": [[2.94, 5.317, 10.027], [8.64, 5.703, 7.462], [2.188, 9.79, 9.092], [5.654, 4.928, 6.652], [6.681, 10.021, 8.761], [5.966, 0.939, 9.025], [0.627, 4.238, 11.769], [2.614, 6.325, 11.282], [1.65, 4.831, 9.142], [6.353, 4.644, 8.098], [8.553, 8.902, 7.343], [0.998, 2.737, 12.216], [1.719, 0.686, 8.443], [8.253, 0.946, 11.929], [7.822, 6.204, 11.771], [9.266, 10.297, 11.329], [4.613, 0.692, 9.896], [0.29, 0.239, 11.674], [2.967, 1.622, 5.874], [2.766, 3.223, 5.562], [8.082, 9.222, 8.841], [2.188, 3.916, 7.931], [7.901, 7.834, 9.668], [1.377, 1.413, 11.352], [8.873, 7.211, 5.314], [7.969, 4.474, 8.308], [9.904, 9.843, 5.302], [2.728, 4.519, 6.516], [9.631, 4.518, 12.248], [0.227, 0.651, 5.844], [0.451, 7.987, 6.684], [4.494, 1.259, 5.38], [7.263, 3.494, 11.996], [9.108, 10.163, 9.702], [8.359, 4.507, 9.851], [2.802, 8.328, 9.299], [1.393, 1.616, 9.73], [6.281, 8.198, 11.702], [8.563, 2.838, 5.921], [2.895, 1.185, 11.848], [8.208, 5.837, 5.891], [6.892, 1.915, 9.93], [2.876, 1.287, 7.468], [5.605, 1.418, 12.188], [8.455, 3.114, 7.534], [5.592, 3.574, 5.786], [1.616, 5.461, 12.238], [9.53, 8.482, 6.13], [0.432, 0.506, 7.459], [6.58, 5.996, 5.844], [1.726, 0.815, 5.181], [1.95, 7.625, 10.524], [4.114, 5.325, 6.778], [0.811, 6.047, 8.47], [7.326, 1.817, 5.505], [7.762, 7.74, 11.293], [4.246, 9.604, 12.084], [4.351, 0.612, 11.511], [4.715, 8.211, 11.419], [1.43, 6.865, 7.218], [7.02, 1.948, 11.552], [1.761, 5.754, 6.067], [8.24, 4.682, 11.457], [0.612, 4.159, 10.148], [8.563, 4.352, 5.235], [3.948, 6.892, 12.023], [5.712, 1.647, 7.619], [4.344, 8.283, 9.823], [5.797, 2.002, 6.048], [8.834, 8.82, 11.905], [2.737, 7.598, 7.848], [9.898, 2.016, 5.54], [8.18, 3.037, 25.005], [9.654, 10.036, 26.39], [4.0, 9.983, 21.165], [9.656, 3.036, 26.39], [1.816, 8.286, 25.287], [6.775, 8.283, 23.171], [0.45, 4.784, 26.757], [2.93, 6.536, 25.002], [1.831, 3.037, 21.291], [5.65, 6.538, 24.808], [8.508, 1.287, 26.818], [3.257, 4.786, 26.816], [8.178, 6.539, 25.006], [1.517, 10.026, 21.236], [5.543, 2.963, 22.645], [2.817, 8.31, 21.567], [0.449, 8.287, 26.76], [0.933, 7.335, 16.618], [5.649, 10.036, 24.809], [5.385, 10.021, 22.692], [8.193, 7.336, 16.801], [0.148, 6.543, 22.682], [0.403, 3.035, 24.802], [5.698, 1.286, 26.765], [2.932, 3.036, 25.002], [8.509, 8.288, 26.819], [4.403, 3.035, 26.392], [4.256, 1.313, 22.95], [7.067, 1.287, 25.294], [3.256, 1.287, 26.815], [1.514, 6.601, 21.169], [1.528, 8.284, 23.153], [7.068, 4.787, 25.292], [9.235, 9.88, 21.138], [5.372, 6.508, 22.667], [0.12, 10.05, 22.669], [0.4, 10.035, 24.803], [6.781, 4.797, 23.14], [0.401, 6.537, 24.803], [8.51, 4.789, 26.817], [8.075, 8.249, 21.611], [7.065, 8.288, 25.295], [1.819, 4.785, 25.287], [1.53, 1.273, 23.148], [2.778, 4.967, 21.301], [2.82, 1.186, 21.506], [9.503, 4.761, 22.923], [4.4, 10.036, 26.393], [1.553, 4.846, 23.11], [9.711, 3.573, 20.794], [4.298, 4.637, 22.614], [8.069, 4.886, 21.484], [1.818, 1.287, 25.286], [9.654, 6.537, 26.39], [9.506, 8.279, 23.05], [5.698, 4.786, 26.762], [0.531, 10.397, 18.156], [4.401, 6.535, 26.392], [5.653, 3.035, 24.808], [8.012, 1.089, 21.34], [9.252, 6.607, 21.147], [6.755, 9.95, 21.17], [3.256, 8.286, 26.814], [4.256, 8.283, 23.023], [0.449, 1.287, 26.758], [6.803, 1.222, 23.115], [7.076, 3.032, 21.283], [9.556, 1.421, 22.615], [0.305, 3.109, 22.654], [2.928, 10.037, 25.002], [8.178, 10.037, 25.006], [5.697, 8.286, 26.767], [2.259, 1.1, 19.124], [9.757, 2.831, 19.633], [4.187, 8.432, 18.735], [1.678, 2.449, 15.886], [4.461, 3.154, 19.576], [5.25, 1.115, 15.612], [3.068, 8.392, 19.075], [10.105, 0.185, 14.589], [9.164, 0.223, 15.264], [8.49, 4.442, 16.921], [1.993, 8.837, 14.014], [4.445, 2.451, 20.785], [8.12, 7.852, 14.542], [8.178, 4.656, 18.002], [3.781, 4.26, 19.654], [1.24, 3.473, 15.571], [7.846, 4.888, 19.1], [4.019, 4.116, 14.598], [4.0, 6.671, 21.14], [5.123, 4.024, 14.943], [1.685, 5.759, 18.144], [1.38, 0.507, 18.626], [5.336, 10.463, 15.561], [5.282, 8.472, 18.397], [8.152, 7.591, 15.669], [8.224, 0.245, 15.941], [5.41, 9.305, 15.504], [8.994, 1.782, 19.668], [2.225, 9.431, 14.978], [6.778, 6.549, 21.231], [1.302, 6.54, 17.379], [2.48, 10.019, 15.948], [10.447, 3.178, 18.706], [0.793, 4.495, 15.25], [5.061, 2.726, 18.63], [6.229, 3.958, 15.281]]}, "structure_after_r2SCAN": {"cell_angstrom": [10.5, 10.5, 32.0], "elements": "O O O Si O Si Si Si Si O O O Si O O Si O O Si O Si O O Si O Si O Si O Si O O O O O Si O O Si O Si O O O O O O Si O O O O O O O Si O Si Si Si Si O Si O O O O O Si O O O O Hf O Hf Hf O O O O O O O O O Hf Hf O O O Hf O Hf O O O O Hf O Hf O O O Hf O Hf Hf O O O O Hf Hf Hf O Hf Hf O Hf O O O Hf Hf Hf O O O Hf O Hf O O O O O O O O Hf O O O O C C O C O O O C O O O O C O C O O O C O C C O C O O O C O C O O O O O", "tags": "101001111001011111000011000010001111110101010010000100011110101101010100221221221222211121211122222122112111212212211112111122121221112121111222111111111111111111111111111111111111", "positions_angstrom": [[2.94, 5.327, 10.022], [8.64, 5.703, 7.462], [2.183, 9.79, 9.094], [5.654, 4.928, 6.652], [6.681, 10.021, 8.761], [5.958, 0.934, 9.022], [0.626, 4.227, 11.768], [2.602, 6.325, 11.278], [1.652, 4.832, 9.139], [6.353, 4.644, 8.098], [8.553, 8.902, 7.343], [0.974, 2.72, 12.204], [1.719, 0.686, 8.443], [8.221, 0.916, 11.926], [7.803, 6.192, 11.763], [9.249, 10.277, 11.342], [4.608, 0.668, 9.895], [0.27, 0.225, 11.694], [2.967, 1.622, 5.874], [2.766, 3.223, 5.562], [8.082, 9.222, 8.841], [2.188, 3.916, 7.931], [7.896, 7.832, 9.666], [1.356, 1.394, 11.35], [8.873, 7.211, 5.314], [7.969, 4.474, 8.308], [9.904, 9.843, 5.302], [2.728, 4.519, 6.516], [9.633, 4.532, 12.242], [0.227, 0.651, 5.844], [0.451, 7.987, 6.684], [4.494, 1.259, 5.38], [7.275, 3.476, 11.992], [9.11, 10.145, 9.716], [8.363, 4.499, 9.85], [2.794, 8.328, 9.295], [1.372, 1.605, 9.731], [6.275, 8.192, 11.693], [8.563, 2.838, 5.921], [2.872, 1.155, 11.836], [8.208, 5.837, 5.891], [6.877, 1.913, 9.928], [2.876, 1.287, 7.468], [5.584, 1.428, 12.176], [8.455, 3.114, 7.534], [5.592, 3.574, 5.786], [1.624, 5.442, 12.235], [9.53, 8.482, 6.13], [0.432, 0.506, 7.459], [6.58, 5.996, 5.844], [1.726, 0.815, 5.181], [1.94, 7.624, 10.517], [4.114, 5.325, 6.778], [0.811, 6.047, 8.47], [7.326, 1.817, 5.505], [7.754, 7.726, 11.285], [4.245, 9.598, 12.096], [4.337, 0.607, 11.505], [4.71, 8.207, 11.417], [1.43, 6.865, 7.218], [7.008, 1.939, 11.546], [1.761, 5.754, 6.067], [8.24, 4.674, 11.454], [0.621, 4.157, 10.149], [8.563, 4.352, 5.235], [3.932, 6.897, 12.025], [5.712, 1.647, 7.619], [4.333, 8.284, 9.828], [5.797, 2.002, 6.048], [8.817, 8.801, 11.926], [2.737, 7.598, 7.848], [9.898, 2.016, 5.54], [7.887, 2.488, 24.502], [9.361, 9.487, 25.886], [3.743, 9.439, 20.654], [9.363, 2.488, 25.886], [1.524, 7.737, 24.783], [6.497, 7.736, 22.656], [0.157, 4.236, 26.254], [2.637, 5.987, 24.499], [1.562, 2.485, 20.777], [5.358, 5.989, 24.305], [8.216, 0.739, 26.315], [2.964, 4.238, 26.313], [7.885, 5.991, 24.503], [1.256, 9.499, 20.723], [5.28, 2.418, 22.148], [2.55, 7.768, 21.066], [0.156, 7.738, 26.257], [0.371, 6.679, 16.354], [5.356, 9.488, 24.306], [5.121, 9.472, 22.183], [7.846, 6.95, 17.022], [-0.123, 5.996, 22.175], [0.11, 2.487, 24.298], [5.405, 0.737, 26.262], [2.639, 2.488, 24.498], [8.216, 7.74, 26.315], [4.11, 2.486, 25.889], [3.986, 0.769, 22.449], [6.774, 0.739, 24.79], [2.963, 0.738, 26.312], [1.246, 6.052, 20.665], [1.245, 7.745, 22.638], [6.775, 4.238, 24.789], [8.977, 9.34, 20.642], [5.102, 5.967, 22.158], [-0.143, 9.506, 22.16], [0.108, 9.486, 24.3], [6.5, 4.252, 22.64], [0.108, 5.988, 24.3], [8.217, 4.24, 26.314], [7.812, 7.703, 21.101], [6.772, 7.739, 24.792], [1.526, 4.236, 24.783], [1.256, 0.728, 22.639], [2.511, 4.419, 20.799], [2.568, 0.651, 21.01], [9.233, 4.204, 22.429], [4.108, 9.487, 25.89], [1.283, 4.298, 22.596], [9.451, 3.035, 20.272], [4.031, 4.089, 22.095], [7.802, 4.338, 21.0], [1.525, 0.738, 24.783], [9.361, 5.988, 25.886], [9.229, 7.732, 22.54], [5.405, 4.237, 26.259], [0.348, 10.041, 17.566], [4.108, 5.986, 25.889], [5.36, 2.487, 24.305], [7.75, 0.546, 20.838], [8.988, 6.05, 20.651], [6.493, 9.413, 20.666], [2.963, 7.738, 26.311], [3.975, 7.738, 22.517], [0.156, 0.738, 26.254], [6.532, 0.67, 22.606], [6.823, 2.485, 20.798], [9.286, 0.882, 22.108], [0.033, 2.558, 22.147], [2.636, 9.488, 24.499], [7.885, 9.489, 24.502], [5.404, 7.738, 26.264], [2.122, 0.612, 18.612], [9.45, 2.319, 19.099], [3.815, 7.89, 18.185], [1.577, 1.763, 15.86], [4.28, 2.662, 19.103], [4.872, 0.474, 14.988], [2.702, 7.855, 18.56], [9.828, 0.006, 14.654], [8.876, -0.114, 15.31], [7.884, 3.937, 16.393], [1.467, 8.232, 13.574], [4.207, 1.918, 20.28], [8.213, 7.365, 14.766], [7.691, 4.108, 17.512], [3.523, 3.717, 19.142], [1.057, 2.745, 15.523], [7.478, 4.316, 18.643], [3.484, 3.392, 14.006], [3.736, 6.129, 20.627], [4.586, 3.494, 14.364], [1.473, 5.165, 17.726], [1.219, 0.081, 18.083], [5.128, 9.845, 14.953], [4.897, 7.921, 17.8], [8.025, 7.158, 15.891], [7.923, -0.24, 15.961], [5.376, 8.71, 14.918], [8.742, 1.235, 19.152], [1.896, 8.664, 14.558], [6.511, 5.996, 20.734], [0.913, 5.917, 17.044], [2.338, 9.088, 15.547], [10.063, 2.715, 18.128], [0.544, 3.728, 15.176], [4.999, 2.311, 18.202], [5.682, 3.616, 14.719]]}, "run_times": ["melt and quench of 2 cells with the learned potential PET-MAD, 64 runs (180 atoms): 2,877 to 6,051 s each on 4 vCPUs (AMD EPYC, Intel Xeon).", "r²SCAN relaxation, 117 runs (180 atoms): 285 to 1,718 s each on 16 vCPUs (AMD EPYC, Intel Xeon).", "HSE06 single point, 3 runs (180 atoms): 545 to 676 s each on 16 vCPUs (AMD EPYC).", "r²SCAN relaxation, 4 runs (180 atoms): 902 to 1,943 s each on 16 vCPUs (AMD EPYC, Intel Xeon)."]}